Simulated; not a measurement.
{"property": "core-level binding energies and their shifts (XPS)", "surface": "Ru(0001), with a quarter layer of O in hcp hollows (2×2)", "species": "BuOH (butanol), adsorbed whole. Its O is bonded to 1 Ru of the surface. It donates 1 hydrogen bond.", "structure_from": "r²SCAN+rVV10 in our DFT code relaxed it, after a search with a learned potential. It's the lowest structure found in which the adsorbate stays whole, and its reactions, which may lead lower, weren't searched for. In that functional it lies at -1.41 eV from the clean slab and the free adsorbate.", "series": ["Core levels after adsorption of water and the alcohols, ROH, on Ru(0001), with a quarter layer of O in hcp hollows (2×2), changing the group R", "Core levels after adsorption of butyl compounds, BuX, on Ru(0001), with a quarter layer of O in hcp hollows (2×2), changing the head group X", "Core levels after adsorption of BuOH on metals with adsorbed O, changing the metal, with its usual cover of O", "Core levels after adsorption of BuOH on the metals, nitrides and oxides that meet in selective deposition, changing the surface", "Core levels after adsorption of BuOH on Ru(0001), changing how the surface is ended"], "slab": "The slab was cut from the bulk crystal, with 4 atomic layers. The lowest 2 are held at the bulk's places. Here its cell has 64 Ru, 5 O, 4 C and 10 H in all, on 1.01 nm², which makes 0.99 of the added species per nm².", "definition": "A binding energy is the energy that takes one electron out of that atom's core shell, with the other electrons relaxed and the nuclei held, as in the main line of an X-ray photoelectron spectrum (XPS). It counts from the Fermi level. For a shift from a gas, the clean face's work function is added. A shift is this line less the other, so that a positive one is a higher binding energy. Its initial-state part is the change in the depth of the shell's Kohn–Sham level without a hole, and its final-state part is the rest, which is negative where the hole is better screened. Satellites, multiplets and vibrations are left out.", "method": "Plane-wave PAW DFT in VASP 6.6.1, in r²SCAN, RPBE and PBEsol, all on that one structure, with a cutoff of 450 eV, real-space projectors, Gaussian smearing of 0.15 eV, a shifted 3×3 mesh, and the Coulomb kernel cut off across the vacuum. The PAW files are Ru, O, C and H. Each energy is the difference of two self-consistent total energies, with and without the hole (ΔSCF). The hole is spherical and has no spin, and the rest of the core is frozen. The runs have no spin. The electron goes to the Fermi level. Our own classical correction, for a charge and its mirror image with the calculated dipole, takes out the repulsion of the hole's periodic images. Charges are Bader's, from critic2, and count the hole's own. They're only a rough guide to a shift, since a hole makes its atom's basin swell, and the border between two atoms of one element moves easily. So a species' gain of Bader electrons overstates what the hole draws from the slab, most of all where its atom is bonded to the surface. A bond here is a distance within about 0.4 Å of the sum of two covalent radii.", "scale": "The calculation gives only differences, so each functional is made to match one measured line of each element, which no shift depends on: O 1s at 539.9 eV in H2O gas (as given by Ozaki et al., 2016); C 1s at 290.84 eV in CH4 gas (as given by Wang and Chong, 2025); Ru 3d5/2 at 280 eV from the Fermi level in ruthenium (as given by the X-Ray Data Booklet).", "known_errors": "Our lab check was on faces of metals, clean and with atoms or small molecules. r²SCAN missed 19 measured shifts of the substrate's own top atoms by 0.07 eV on average, or 20% of their mean size (RPBE by 0.06 eV and PBEsol by 0.06 eV), and by 0.1 at most, and had the right sign in 15 of the 15 of 0.2 eV or more. It missed 34 binding energies by 0.20 eV on average, or 0.05% (RPBE by 0.26 eV and PBEsol by 0.27 eV), and by 0.7 at most. In a change of those from one species or surface to another it missed by 0.29 eV, or 23% of the changes' mean size. That met our own marks. It had no case like this one, with such a species on this sort of substrate, so these values' errors may be larger. On the molecules by which we chose the PAW files, r²SCAN's shifts differed on average from those of all-electron PySCF, whose whole core relaxes, by 0.03 eV for O (2%; 8 molecules; 0.05 eV in the final-state part alone), 0.05 eV for C (1%; 10 molecules; 0.03 eV in the final-state part alone) and 0.34 eV for Ru (5%; 3 molecules; 0.07 eV in the final-state part alone). In tests on Al, Cu or Ru, a line moved by 0.02 eV on average and 0.07 at most with the holes twice as far apart, at the same coverage (6 holes, in PBEsol); by 0.01 eV on average and 0.02 at most with a finer k-mesh (6 holes, in PBEsol); by 0.04 eV on average and 0.14 at most with a cutoff of 600 eV and exact projectors (6 holes, in r²SCAN). At the top of a tall species the holes' distance moved one by 0.11 eV. No thicker slab of a metal was tested. No shift of a surface species from a free molecule was checked against measurements, and such a one also has the error of the face's vacuum level. The lines are for this coverage, and include the field of the species in the other cells. In three PBEsol tests outside metals, a quarter of the coverage moved a line by 0.14 to 0.37 eV, or 14 to 27% of the species' change to the vacuum level. A line also depends on its structure: bonds 0.02 Å shorter moved one molecule's Hf 4f by 0.22 eV.", "substrate": {"about": "Its own lines are of a hole in a supercell of 96 atoms of the bulk crystal, at the slab's calculated lattice. The scales' crystals have lattices of their own, so even a pure metal's line can differ a little from the one that sets its scale.", "binding_energy_eV": {"Ru 3d5/2": {"r²SCAN": 279.99, "RPBE": 280.0, "PBEsol": 279.99}}, "clean_face's_work_function_eV": {"r²SCAN": 5.21, "RPBE": 5.02, "PBEsol": 5.3}, "work_function_with_the_species_in_r²SCAN_eV": 4.38}, "lines": [{"line": "O 1s", "atom": "O1", "which_is": "O in BuOH, bonded to H and C, and to Ru of the surface", "atoms_like_it_with_itself": 1, "bond_lengths_ang": {"H": [0.97], "C": [1.46], "surface Ru": [2.24]}, "hydrogen_bonds": ["donated to O, 2.07 Å from the H"], "height_over_the_clean_face's_outermost_heavy_atom_ang": 1.0, "binding_energy_eV": {"r²SCAN": 532.87, "RPBE": 532.86, "PBEsol": 532.87}, "shifts": [{"from": "free BuOH's O bonded to H and C", "eV": {"r²SCAN": -0.56, "RPBE": -0.71, "PBEsol": -0.53}, "initial-state_part_in_r²SCAN_eV": 2.4, "final-state_part_in_r²SCAN_eV": -2.96}], "in_r²SCAN": {"bader_charge_without_and_with_the_hole_e": [-1.19, -0.8], "species'_gain_of_bader_electrons_with_the_hole": 0.32, "correction_for_the_hole's_images_already_included_eV": -0.06}}, {"line": "C 1s", "atom": "C2", "which_is": "C in BuOH, bonded to 2 H, O and C", "atoms_like_it_with_itself": 1, "bond_lengths_ang": {"H": [1.09, 1.09], "O": [1.46], "C": [1.51]}, "height_over_the_clean_face's_outermost_heavy_atom_ang": 2.1, "binding_energy_eV": {"r²SCAN": 286.19, "RPBE": 286.16, "PBEsol": 286.08}, "shifts": [{"from": "free BuOH's C bonded to 2 H, O and C", "eV": {"r²SCAN": -0.69, "RPBE": -0.81, "PBEsol": -0.71}, "initial-state_part_in_r²SCAN_eV": 1.37, "final-state_part_in_r²SCAN_eV": -2.06}], "in_r²SCAN": {"bader_charge_without_and_with_the_hole_e": [0.43, -0.62], "species'_gain_of_bader_electrons_with_the_hole": 0.33, "correction_for_the_hole's_images_already_included_eV": -0.13}}, {"line": "C 1s", "atom": "C3", "which_is": "C in BuOH, bonded to 2 H and 2 C", "atoms_like_it_with_itself": 2, "bond_lengths_ang": {"H": [1.09, 1.1], "C": [1.52, 1.52]}, "height_over_the_clean_face's_outermost_heavy_atom_ang": 2.9, "doubt": "With a hole in every cell the work function is under 2 eV, so the species probably draws too many electrons. In one such test, putting the holes twice as far apart cut those by 30%, and the line by 0.11 eV.", "binding_energy_eV": {"r²SCAN": 284.6, "RPBE": 284.71, "PBEsol": 284.56}, "shifts": [{"from": "free BuOH's C bonded to 2 H and 2 C (the mean of 2 such atoms, at 290.44 eV in r²SCAN, which lie from 290.39 to 290.48)", "eV": {"r²SCAN": -0.62, "RPBE": -0.67, "PBEsol": -0.64}, "initial-state_part_in_r²SCAN_eV": 0.87, "final-state_part_in_r²SCAN_eV": -1.49}], "in_r²SCAN": {"bader_charge_without_and_with_the_hole_e": [0.02, -1.08], "species'_gain_of_bader_electrons_with_the_hole": 0.21, "range_of_the_like_atoms'_initial-state_shifts_from_this_one_eV": [0.0, 0.27], "correction_for_the_hole's_images_already_included_eV": -0.32}}, {"line": "C 1s", "atom": "C4", "which_is": "C in BuOH, bonded to 3 H and C", "atoms_like_it_with_itself": 1, "bond_lengths_ang": {"H": [1.09, 1.09, 1.1], "C": [1.52]}, "height_over_the_clean_face's_outermost_heavy_atom_ang": 2.8, "doubt": "With a hole in every cell the work function is under 2 eV, so the species probably draws too many electrons. In one such test, putting the holes twice as far apart cut those by 30%, and the line by 0.11 eV.", "binding_energy_eV": {"r²SCAN": 284.47, "RPBE": 284.56, "PBEsol": 284.37}, "shifts": [{"from": "free BuOH's C bonded to 3 H and C", "eV": {"r²SCAN": -0.74, "RPBE": -0.81, "PBEsol": -0.78}, "initial-state_part_in_r²SCAN_eV": 0.82, "final-state_part_in_r²SCAN_eV": -1.56}], "in_r²SCAN": {"bader_charge_without_and_with_the_hole_e": [0.03, -1.1], "species'_gain_of_bader_electrons_with_the_hole": 0.23, "correction_for_the_hole's_images_already_included_eV": -0.3}}, {"line": "Ru 3d5/2", "atom": "Ru5", "which_is": "surface Ru bonded to 9 Ru, and to O of the species", "atoms_like_it_with_itself": 1, "bond_lengths_ang": {"Ru": "2.58 to 2.72", "species O": [2.24]}, "height_over_the_clean_face's_outermost_heavy_atom_ang": -1.2, "binding_energy_eV": {"r²SCAN": 279.69, "RPBE": 279.7, "PBEsol": 279.74}, "shifts": [{"from": "the substrate's own line", "eV": {"r²SCAN": -0.31, "RPBE": -0.29, "PBEsol": -0.25}, "initial-state_part_in_r²SCAN_eV": -0.26, "final-state_part_in_r²SCAN_eV": -0.05}], "in_r²SCAN": {"bader_charge_without_and_with_the_hole_e": [0.14, -0.15], "correction_for_the_hole's_images_already_included_eV": 0.0}}], "agreement_of_the_functionals": {"shifts_whose_sign_they_agree_on": 5, "shifts_whose_sign_they_disagree_on": 0, "their_mean_span": "0.09 eV, or 16% of the shifts' mean size"}, "clean_face's_top_atoms'_binding_energies_in_r²SCAN_eV": ["O bonded to 3 Ru, 0.0 Å deep: 530.12", "Ru bonded to O and 9 Ru, 1.1 Å deep: 280.10", "Ru bonded to 9 Ru, 1.2 Å deep: 279.49", "Ru bonded to 12 Ru, 3.2 Å deep: 280.20"], "structure": {"about": "In Å, with z along the outward normal. The atoms with lines are numbered, and the rest of the species and the slab's nearest atoms follow.", "cell_ang": [[10.788, 0.0, 0.0], [-5.394, 9.343, 0.0], [0.0, 0.0, 22.0]], "atoms": ["O1 0.00 0.00 0.00", "C2 0.83 -0.57 1.05", "C3 -1.00 -2.17 1.83", "C4 -1.44 -3.62 1.81", "Ru5 0.15 -0.32 -2.21", "C 0.42 -2.00 1.28", "H -0.77 -4.26 2.40", "H -2.45 -3.74 2.21", "H -1.44 -4.01 0.79", "H -1.04 -1.77 2.85", "H -1.69 -1.57 1.23", "H 1.15 -2.47 1.95", "H 0.50 -2.54 0.33", "H 0.66 0.03 1.95", "H 1.88 -0.50 0.75", "H 0.04 0.97 0.07", "O 0.15 2.73 -1.00", "O -2.54 -1.89 -1.04", "O 2.86 -1.89 -1.03", "Ru -1.22 0.46 -4.26", "Ru 1.52 0.45 -4.25", "Ru 0.15 -1.91 -4.25", "Ru 1.43 -2.72 -2.17", "Ru -1.29 1.97 -2.19", "Ru 1.59 1.97 -2.18", "Ru -2.56 -0.24 -2.17", "Ru 2.86 -0.24 -2.17", "Ru -1.12 -2.72 -2.17", "Ru 2.84 4.34 -2.26", "Ru 0.15 -4.91 -2.17", "O 0.15 -6.56 -1.03"]}, "run_times": ["the ground state of a slab in VASP, in PBEsol and then RPBE and then r²SCAN (83 atoms): 1,652 s on 16 vCPUs (AMD EPYC).", "a core hole of a slab in VASP, in PBEsol and then RPBE and then r²SCAN, 5 runs (83 atoms): 1,166 to 2,700 s each on 16 vCPUs (AMD EPYC, Intel Xeon)."]}